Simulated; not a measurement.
{"formula": "Y3Pd2Ga4", "space_group": "C2/m", "property": "electric field gradients and quadrupole couplings", "method": {"name": "r²SCAN", "program": "our DFT code", "known_error": "In our tests on 74 crystals, 83 quadrupole couplings of various elements lay typically 10% from the measured ones, and within 25% four times in five, though small ones can be far off."}, "notes": ["The gradients are for atoms at rest. Vzz is the tensor's principal value of largest size. A coupling is the size of eQVzz/h, for the isotope's tabulated quadrupole moment Q (Stone, IAEA, INDC(NDS)-0833, 2021). A site's number counts its element's sites in the structure's order.", "The gradient at Pd is what is left of large parts that cancel. In our repeats of gradients over 0.3 × 10²¹ V/m² that passed our other checks, our DFT code's and VASP's sizes differed by over a quarter at 3 of 36 sites of Pd and 12 of 55 of Pt."], "caution": "Some of these results are doubtful; see the notes after them.", "values": {"sites": {"Y1": {"Vzz_1e21_V_per_m2": 5.38, "asymmetry": 0.33}, "Y2": {"Vzz_1e21_V_per_m2": -3.32, "asymmetry": 0.57}, "Pd": {"Vzz_1e21_V_per_m2": 2.82, "asymmetry": 0.32, "isotope": "105Pd", "quadrupole_coupling_size_MHz": 44.9, "highest_NQR_line_MHz": 13.2}, "Ga1": {"Vzz_1e21_V_per_m2": 5.28, "asymmetry": 0.95, "Vzz_axis": "towards a neighbouring Ga", "isotope": "69Ga", "quadrupole_coupling_size_MHz": 21.8, "highest_NQR_line_MHz": 12.5}, "Ga2": {"Vzz_1e21_V_per_m2": 3.54, "asymmetry": 0.26, "Vzz_axis": "towards a neighbouring Ga", "isotope": "69Ga", "quadrupole_coupling_size_MHz": 14.6, "highest_NQR_line_MHz": 7.4}}}, "structure": {"cell": {"a": 10.522, "b": 4.257, "c": 8.416, "beta": 103.33}, "sites": [["Y", "2a", 0, 0, 0], ["Y", "4i", 0.3763, 0, 0.6254], ["Pd", "4i", 0.3071, 0, 0.2421], ["Ga", "4i", 0.081, 0, 0.6492], ["Ga", "4i", 0.2951, 0, 0.9321]], "relaxed_in": "r²SCAN", "starting_structure": "a calculated one from the Alexandria database"}, "ground_state": {"method": "r²SCAN", "program": "our DFT code", "energy_above_hull_meV_per_atom": 89, "magnetic_order": "none"}, "notes_on_the_results": {"notes": ["By Löwdin's projections, Ga1's p orbital along the axis of Vzz holds 0.72 electrons, and the two across it 0.90 each on average; Ga2's p orbital along the axis of Vzz holds 0.76 electrons, and the two across it 0.82 each on average. These counts move charge from anions to cations, so they compare only between sites with like neighbours, and to about 0.03 electron. In our tests an imbalance of under 0.2 electron followed the gradient poorly.", "At Y1, Y2 and Pd, a coarser mesh of k-points may change the gradient by up to a quarter, or by 0.04 × 10²¹ V/m² where it is small.", "Where the asymmetry is near 1, Vzz's sign and axis say little.", "The remaining notes are on the crystal's structure and ground state.", "Another structure of this formula, one from Alexandria in space group C2/m too but with its atoms arranged differently, lies 88 meV per atom below the crystal."]}, "run_times": {"this_property": ["Our DFT code, r²SCAN single point with electric field gradients, 2 runs (9 atoms): 16 s (1,176 k-points) and 60 s (2,400 k-points) on 16 vCPUs.", "Our DFT code, r²SCAN single point (9 atoms, 480 k-points): 8 s on 16 vCPUs (AMD EPYC).", "Together these used 22 vCPU-minutes."]}}